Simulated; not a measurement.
{"formula": "HfZrAuN", "space_group": "Cmcm", "property": "electric field gradients and quadrupole couplings", "method": {"name": "r²SCAN", "program": "dft", "known_error": "These runs use's own PAW data, which differ from the ground state's."}, "notes": ["The gradients are for atoms at rest. Vzz is the tensor's principal value of largest size. A coupling is the size of eQVzz/h, for the isotope's tabulated quadrupole moment Q (Stone, IAEA, INDC(NDS)-0833, 2021).", "Spin–orbit coupling is left out, which can move the gradients at and beside Hf and Au. In our tests it moved some heavy elements' by next to nothing, and Bi's in Bi₂Se₃ by over half."], "caution": "Some of these results are doubtful; see the notes after them.", "values": {"sites": {"Hf": {"Vzz_1e21_V_per_m2": -3.09, "asymmetry": 0.66, "isotope": "177Hf", "quadrupole_coupling_size_MHz": 252, "highest_NQR_line_MHz": 51.4}, "Zr": {"Vzz_1e21_V_per_m2": -4.23, "asymmetry": 0.71, "isotope": "91Zr", "quadrupole_coupling_size_MHz": 18.0, "highest_NQR_line_MHz": 4.99}, "Au": {"Vzz_1e21_V_per_m2": 29.4, "asymmetry": 0.08, "Vzz_axis": "along a", "isotope": "197Au", "quadrupole_coupling_size_MHz": 389, "highest_NQR_line_MHz": 195}, "N": {"Vzz_1e21_V_per_m2": 0.39, "asymmetry": 0.09, "isotope": "14N", "quadrupole_coupling_size_MHz": 0.194, "highest_NQR_line_MHz": 0.15}}}, "structure": {"cell": {"a": 3.247, "b": 17.19, "c": 4.515}, "sites": [["Hf", "4c", 0, 0.2115, 0.25], ["Zr", "4c", 0, 0.3927, 0.25], ["Au", "4c", 0, 0.0466, 0.25], ["N", "4c", 0, 0.7998, 0.25]], "relaxed_in": "r²SCAN", "starting_structure": "a calculated one from the Open Quantum Materials Database"}, "ground_state": {"method": "r²SCAN", "program": "dft", "energy_above_hull_meV_per_atom": 0, "magnetic_order": "none"}, "notes_on_the_results": {"notes": ["By Löwdin's projections in the DFT code, Au's d orbitals hold 9.55 electrons, and dxy + dx²−y² − (dxz + dyz)/2 − dz² is −0.07, with z along the axis of Vzz. These counts move charge from anions to cations, so they compare only between sites with like neighbours, and to about 0.03 electron. A positive imbalance makes Vzz more positive, but uneven p orbitals, which aren't counted, often outweigh it.", "The gradient at Au is less sure than the known error says. Those of linear gold(I) were 11 to 38% too small, and those of square-planar gold(III) up to 1.9 mm/s off, most of all where the measured one is near zero.", "At Hf, Zr and N, a coarser mesh of k-points may change the gradient by up to a quarter, or by 0.04 × 10²¹ V/m² where it is small."]}, "run_times": {"this_property": ["r²SCAN single point with electric field gradients (8 atoms, 3,000 k-points): 73 s on 4 vCPUs (Intel Xeon).", "r²SCAN single point with electric field gradients on a coarser k-mesh as a check (8 atoms, 1,440 k-points): 52 s on 4 vCPUs (Intel Xeon).", "r²SCAN single point (8 atoms, 825 k-points): 36 s on 4 vCPUs (AMD EPYC).", "Together these used 11 vCPU-minutes."]}}